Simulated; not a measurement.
{"property": "capture of carriers at a defect's level", "host": "wurtzite GaN", "formula": "GaN", "space_group": "P6_3mc", "defect": "B on a site of Ga next to Li on a site of Ga", "symbol": "B_Ga–Li_Ga", "level": "(-1/-2)", "series": ["Capture at the levels of B_Ga–Li_Ga in wurtzite GaN", "Capture at the (-1/-2) level of B_Ga in wurtzite GaN, alone and with a neighbouring defect", "Capture at the (-1/-2) level of Li_Ga in wurtzite GaN, alone and with a neighbouring defect"], "method": "Every value is calculated by DFT, and not measured, in our plane-wave PAW DFT code. Each is under its method's name: the screened hybrid HSE06; DD-r²SCAN, which is r²SCAN with a share of 1/ε∞ = 0.184 of unscreened exact exchange; the middle-range hybrid HISS; or plain r²SCAN, whose gap is too narrow. The cell has 156 sites, on r²SCAN's lattice, with one mean-value k-point and smooth cutoffs centred on 480 eV (HSE06 and HISS) and 510 eV (DD-r²SCAN and r²SCAN). Each charge's start came from a search of many sites, shapes and spins in r²SCAN and HSE06, on an earlier build. HSE06 relaxed those starts. To find two states that a downhill path joins, one charge's structure is then given the other charge and relaxed. Each method relaxed both states at those spins, and followed each along the line through the minima, with closed shells kept unpolarised. Lower electronic states were searched for at both minima's structures, and not at the other points. The points take a looser SCF tolerance than the default, which moved a test's energy by under 0.2 meV. Where the carrier leaves its orbital on the defect, the difference of the two curves is extended as a straight line. Levels have Kumagai and Oba's correction (Phys. Rev. B 89, 195205), and count from that method's own band edges. The ions beyond the cell are added, as a second vibration that a point charge displaces, to the relaxation energies, Huang–Rhys factors, light, barriers and cross-sections. Cross-sections follow Alkauskas, Yan and Van de Walle (Phys. Rev. B 90, 075202), on each method's anharmonic curves. All take HSE06's electron–phonon coupling with the bands within 26 meV of the edge, uncorrected for the cell's charge, and a point charge's Sommerfeld factor at HSE06's harmonic mean mass. That analysis is by our own code. There is no spin–orbit coupling, dispersion term, vibrational entropy or narrowing of the gap by vibrations.", "lab_check": {"result": "This kind missed most of the marks that were set before it was compared with measurements. Only its levels passed. The figures are HSE06's, mostly for Si, Ge and GaN, and no gate oxide or silicon nitride was checked.", "levels": "Passed in HSE06 and DD-r²SCAN, and missed in the other two. 55 of 57 were found, and missed by 0.13 eV on average (10% of the gap), and by up to 0.67. DD-r²SCAN's missed by 0.13, HISS's by 0.18 and r²SCAN's by 0.28. Differences within a host missed by 0.14 eV, which is 90% of their mean size, though those over 0.2 eV had the right sign in 93% of pairs. The only three in oxides (Ga₂O₃ and ZnO) were all about 0.4 eV too shallow (34 to 71% of their depth). HSE06's gaps of GaN and AlN are 8% too narrow, and the other hybrids' 5 to 16% too wide. Oxides' gaps may be further off.", "relaxation_energies": "Missed. 20 were too large by 0.17 eV on average (53% of the measured mean), as an offset and not a factor, and the other hybrids' were larger still. In GaN about 0.07 eV of that comes from how the measured ones are defined. Changes within a host were good to 28%, and those over 0.1 eV had the right sign in 96% of pairs. Ten phonon energies were 37% too low, largely as they leave out the ions beyond the cell.", "light": "Missed. All 16 energies were too low, by 0.45 eV on average (17%; DD-r²SCAN's missed by 12% and HISS's by 11%) and by up to 1.3 in ZnO, though changes over 0.2 eV within a host all had the right sign. Ten widths in GaN were within 11% on average, but their order was unreliable.", "cross_sections": "Missed badly. 30 of 44 got a value. The 16 that release under three times their relaxation energy were off by a median factor of 10, and by up to 10⁵. The other 14 were off by a median factor of about 6,000, and by up to 10¹⁰ or more, nearly all too low, as were all 7 at attractive centres.", "barriers": "Missed. The cross-sections' own had a value for only 11, which missed by 0.02 eV on average, or as much as their size. Of the 16 classical barriers on the curves, 8 were under 0.1 eV, and the rest were 0.12 to 2.3 eV. So a high barrier or a small cross-section here doesn't show that the real capture is slow."}, "known_error": "A random sample, of 69 levels of 25 defects, was repeated in HSE06 in a cell about twice as large, at one k-point. In gaps over 2 eV the levels moved by 0.3% of the gap on average, the relaxation energies by 1.5% of their mean and the barriers by 5% of theirs. In narrower gaps those were 1.3%, 7% and 27%, the last mostly in a few cases. Cross-sections typically moved under twofold, but at worst by over 10⁵ (in Ge). By the later, fuller set of those repeats, about one in nine distances between the minima, and one in seven Huang–Rhys factors, moved by 10% or more. Searching 26 crossings in all coordinates changed their barriers by about 20% of their mean, and lowered 5 by over 0.1 eV. In a small cell, VASP's HSE06 repeated 172 sums of the two relaxation energies to 0.3% of their mean in the wider gaps, and to 0.5% in the narrower. In one more it ended in another electronic state, and was 55% higher. A barrier that rests on an extended curve is rough. Searching 61 defects again, with three times the random moves, found a lower state at 7 of their 183 stable charges (4%).", "definitions": "Q is the mass-weighted distance along the straight line from the higher charge's minimum (x = 0) to the lower's (x = 1). A charge's relaxation energy is its energy at the other's structure above its own minimum. Its phonon energy is from the cell's curvature along Q about that minimum, and its Huang–Rhys factor counts the phonons in its relaxation. A barrier on the curves is the least classical energy at which the two states meet, with the carrier at its band's edge. Tunnelling or a crossing off the line can make a real activation energy far lower, and a repulsive centre's field adds to it. Marcus's is (released − λ)²/4λ, for the mean relaxation energy λ, where the two are within twofold. A capture is inverted if it releases more than the final charge's relaxation energy. Light's energies are vertical ones, between the level and that band's edge. They're given where they lie in the gap and both charges keep the carrier on the defect, and don't show that it glows. A width is at half height, for a Gaussian. It takes one vibration along the line for all those in the cell, and so is narrower than they would give wherever soft and stiff ones both take part. A cross-section is for direct capture by many phonons alone, into one final structure, and is the coefficient over √(3kT/m), with the density-of-states mass. It leaves out capture through excited or hydrogen-like states, other vibrations, Auger capture and light, so a real one can be far larger. The carrier is taken to be in its band, though many oxides trap holes by themselves. A host's atom between the sites, with an empty site beside it, has sometimes just swung aside by about 1 Å, with its bonds whole. A small v is a vacancy.", "band_gap_eV": {"HSE06": 3.21, "DD-r²SCAN": 3.69, "HISS": 4.06, "r²SCAN": 2.36}, "level_above_valence_band_eV": {"HSE06": 1.39, "DD-r²SCAN": 1.68, "HISS": 1.84, "r²SCAN": 0.88}, "distance_between_the_minima_u½Å": {"HSE06": 1.71, "DD-r²SCAN": 1.72, "HISS": 1.8, "r²SCAN": 1.49}, "longest_move_of_an_atom_Å": {"HSE06": 0.25, "DD-r²SCAN": 0.25, "HISS": 0.27, "r²SCAN": 0.22}, "part_of_each_relaxation_energy_from_ions_beyond_the_cell_eV": 0.14, "states": [{"charge": -1, "net_spin_μB": 1, "structure_in_HSE06": "One B lies on a 4-fold site of Ga, with 4 N at 1.61 to 1.66 Å. One Li lies on a 4-fold site of Ga, with 3 N at 1.95 to 1.96 Å. Those two atoms are 3.45 Å apart.", "relaxation_is_a_rough_one_from_an_extended_curve_in": "r²SCAN", "relaxation_energy_eV": {"HSE06": 0.71, "DD-r²SCAN": 0.78, "HISS": 0.92, "r²SCAN": 0.44}, "phonon_energy_meV": {"HSE06": 42, "DD-r²SCAN": 43, "HISS": 44, "r²SCAN": 39}, "Huang_Rhys_factor": {"HSE06": 15.0, "DD-r²SCAN": 16.0, "HISS": 19.0, "r²SCAN": 9.0}}, {"charge": -2, "net_spin_μB": 0, "structure_in_HSE06": "One B lies on a 4-fold site of Ga, with 4 N at 1.55 to 1.71 Å. One Li lies on a 4-fold site of Ga, with 4 N at 2.01 to 2.15 Å. Those two atoms are 3.13 Å apart.", "relaxation_energy_eV": {"HSE06": 0.86, "DD-r²SCAN": 0.89, "HISS": 0.96, "r²SCAN": 0.71}, "phonon_energy_meV": {"HSE06": 48, "DD-r²SCAN": 48, "HISS": 49, "r²SCAN": 49}, "Huang_Rhys_factor": {"HSE06": 16.0, "DD-r²SCAN": 17.0, "HISS": 18.0, "r²SCAN": 13.0}}], "electron_capture": {"reaction": "B_Ga–Li_Ga(-1) + e⁻ → B_Ga–Li_Ga(-2)", "centre": "repulsive", "energy_released_eV": {"HSE06": 1.82, "DD-r²SCAN": 2.01, "HISS": 2.22, "r²SCAN": 1.48}, "Marcus's_barrier_eV": {"HSE06": 0.34, "DD-r²SCAN": 0.42, "HISS": 0.44, "r²SCAN": 0.36}, "emitted_light_eV": {"HSE06": 0.96, "DD-r²SCAN": 1.12, "HISS": 1.26, "r²SCAN": 0.77}, "its_width_at_0_K_eV": {"HSE06": 0.49, "DD-r²SCAN": 0.5, "HISS": 0.52, "r²SCAN": 0.48}, "absorbed_light_that_frees_the_carrier_eV": {"HSE06": 2.53, "DD-r²SCAN": 2.79, "HISS": 3.14}, "doubts_on_the_cross_section": "With the coupling at B_Ga–Li_Ga(-1) instead, HSE06 gives 3.9e-21 cm².", "direct_multiphonon_cross_section_at_300_K_cm²": {"HSE06": 3.1e-23, "DD-r²SCAN": 4.6e-24, "HISS": 1e-24, "r²SCAN": 2e-22}, "its_range_among_the_hybrids_in_decades": 1.5, "in_HSE06": {"coupling_eV_per_u½Å": 0.0003, "coupling_taken_at": "B_Ga–Li_Ga(-2)", "Sommerfeld_factor_at_300_K": 0.034, "coefficient_at_300_K_cm³_per_s": 8.1e-16, "cross_section_cm²": {"150 K": 4e-24, "450 K": 1.4e-22}, "its_activation_energy_near_300_K_eV": 0.09}}, "hole_capture": {"reaction": "B_Ga–Li_Ga(-2) + h⁺ → B_Ga–Li_Ga(-1)", "centre": "attractive", "energy_released_eV": {"HSE06": 1.39, "DD-r²SCAN": 1.68, "HISS": 1.84, "r²SCAN": 0.88}, "barrier_rests_on_an_extended_curve_in": "HSE06, DD-r²SCAN, HISS and r²SCAN", "barrier_on_the_curves_eV": {"HSE06": "0.2 to 0.3, by where the extension begins"}, "Marcus's_barrier_eV": {"HSE06": 0.12, "DD-r²SCAN": 0.22, "HISS": 0.21, "r²SCAN": 0.04}, "emitted_light_eV": {"HSE06": 0.69, "DD-r²SCAN": 0.9, "HISS": 0.92}, "its_width_at_0_K_eV": {"HSE06": 0.37, "DD-r²SCAN": 0.41, "HISS": 0.5}, "absorbed_light_that_frees_the_carrier_eV": {"HSE06": 2.25, "DD-r²SCAN": 2.57, "HISS": 2.8, "r²SCAN": 1.6}, "doubts_on_the_cross_section": "An attractive centre often captures much faster through its hydrogen-like states. A value over 3.2e-14 cm² passes what s-wave scattering allows at 300 K, so it only shows that the capture is very fast.", "direct_multiphonon_cross_section_at_300_K_cm²": {"DD-r²SCAN": 6.7e-16, "HISS": 4.1e-15, "r²SCAN": 6.5e-14}, "its_range_among_the_hybrids_in_decades": 0.8, "in_HSE06": {"coupling_eV_per_u½Å": 0.074, "coupling_taken_at": "B_Ga–Li_Ga(-1)", "Sommerfeld_factor_at_300_K": 23.0}}, "agreement_between_methods": {"the_level_lies": {"in the gap's lower half": "HSE06, DD-r²SCAN, HISS and r²SCAN"}, "the_lower_barrier_on_the_curves_is": {"the electron's": "DD-r²SCAN", "the hole's": "HISS", "neither, within 0.05 eV or both too high": "r²SCAN"}, "the_electron's_capture_is": {"inverted": "HSE06, DD-r²SCAN, HISS and r²SCAN"}, "the_hole's_capture_is": {"inverted": "HSE06, DD-r²SCAN, HISS and r²SCAN"}, "range_of_λ_among_the_hybrids_as_percent_of_its_mean": 19}, "atoms_in_HSE06": {"orbital_that_takes_the_carrier": "By Löwdin's projections at x = 0.5 and one k-point, which can make like atoms differ, it has 66% on N1 (mostly p) and 7% on N3 (mostly p), and 3% on the half of the atoms that is furthest from the defect.", "bonds_and_near_distances_that_change_most_Å_from_-1_to_-2": ["N1–Li1 2.562 → 2.153", "N6–Li1 1.962 → 2.072", "Ga1–N1 2.020 → 1.932", "N1–Ga2 2.011 → 1.927", "N7–Li1 1.964 → 2.033", "N5–Li1 1.947 → 2.008"], "columns": "atom | place at x = 0, in Å from the defect's middle | move to x = 1, in Å | moments at x = 0 and 1, in μB | Bader charges likewise", "nearest_atoms": ["B1 | -0.90 -1.47 -0.03 | -0.01 0.10 -0.04 | 0.02 0.00 | 2.19 2.17", "Li1 | 0.90 1.47 0.03 | -0.19 -0.16 -0.06 | 0.01 0.00 | 0.87 0.87", "N1 | -1.09 0.00 -0.65 | 0.12 0.09 0.05 | 0.72 0.00 | -1.39 -1.90", "N2 | 0.47 -2.19 -0.58 | 0.01 0.01 -0.01 | 0.00 0.00 | -1.79 -1.76", "N3 | -2.26 -2.22 -0.59 | -0.01 -0.01 0.00 | 0.07 0.00 | -1.76 -1.76", "N4 | -0.88 -1.42 1.64 | -0.01 0.01 0.01 | 0.00 0.00 | -1.78 -1.76", "N5 | 2.37 0.42 -0.70 | 0.02 0.00 0.00 | 0.01 0.00 | -1.74 -1.73", "N6 | 0.71 3.29 -0.70 | 0.00 -0.01 0.00 | 0.01 0.00 | -1.74 -1.73", "N7 | 0.72 1.36 1.98 | 0.01 0.01 0.02 | 0.01 0.00 | -1.74 -1.73", "Ga1 | -0.86 0.39 -2.62 | 0.00 -0.01 0.11 | 0.02 0.00 | 1.68 1.67", "Ga2 | -2.46 1.31 -0.01 | 0.07 -0.06 -0.03 | 0.02 0.00 | 1.68 1.67"]}, "curves_in_HSE06": {"columns": "x | Q in u½Å | the cell's energy in eV above its own minimum, of B_Ga–Li_Ga(-1) | of B_Ga–Li_Ga(-2). Brackets mark a point that the curve leaves out, as one charge's electrons are changing their state there or before it, and a dash one that wasn't obtained.", "points": ["-2.08 | -3.55 | 2.586 | 5.559", "-1.51 | -2.57 | 1.391 | 3.891", "-0.98 | -1.67 | 0.596 | 2.542", "-0.47 | -0.81 | 0.141 | 1.477", "0.00 | 0.00 | 0.000 | 0.712", "0.25 | 0.43 | 0.039 | 0.411", "0.50 | 0.85 | 0.154 | 0.188", "0.75 | 1.28 | 0.339 | 0.048", "1.00 | 1.71 | 0.566 | 0.000", "1.43 | 2.44 | (0.799) | 0.158", "1.82 | 3.11 | – | 0.633", "2.19 | 3.73 | – | 1.448", "2.53 | 4.31 | – | 2.669"]}, "host_crystal": {"primitive_cell_Å": ["3.1839 0.0000 0.0000", "-1.5920 2.7574 0.0000", "0.0000 0.0000 5.1846"], "supercell_matrix": [[3, -1, 1], [-2, -3, 2], [1, -2, -2]], "nearest_image_Å": 12.6, "means_over_directions_in_r²SCAN": {"optical_permittivity": 5.43, "static_permittivity": 9.95, "mean_longitudinal_optical_phonon_meV": 91}, "masses_of_one_band_and_valley_in_HSE06": {"electron": {"density_of_states": 0.2, "harmonic_mean": 0.2}, "hole": {"density_of_states": 1.4, "harmonic_mean": 0.51}}}, "run_times": ["HSE06 relaxation and search for lower electronic states in our DFT code, 3 runs (156 atoms): 21 to 23 s each on one H100.", "HSE06 in our DFT code: both charges' relaxations, the points of both curves, and the searches for lower electronic states (156 atoms): 159 s on one H100.", "HSE06 relaxation of the perfect supercell, and band edges in the primitive cell, in our DFT code (156 atoms): 19 s on one H200.", "HSE06 electron–phonon couplings with the band edges in our DFT code (156 atoms): 124 s on one H100.", "DD-r²SCAN in our DFT code: both charges' relaxations, the points of both curves, and the searches for lower electronic states (156 atoms): 225 s on one H100.", "DD-r²SCAN relaxation of the perfect supercell, and band edges in the primitive cell, in our DFT code (156 atoms): 17 s on one H200.", "HISS in our DFT code: both charges' relaxations, the points of both curves, and the searches for lower electronic states (156 atoms): 222 s on one H100.", "HISS relaxation of the perfect supercell, and band edges in the primitive cell, in our DFT code (156 atoms): 28 s on one H200.", "r²SCAN in our DFT code: both charges' relaxations, the points of both curves, and the searches for lower electronic states (156 atoms): 788 s on 32 vCPUs (AMD EPYC 9755).", "r²SCAN relaxation of the perfect supercell, and band edges in the primitive cell, in our DFT code (156 atoms): 12 s on one H200."]}